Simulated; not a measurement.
{"formula": "Zn2SnO4", "space_group": "Imma", "property": "infrared spectrum", "method": {"name": "r²SCAN, from the harmonic vibrations at Γ and the Born charges", "program": "dft", "known_error": "In our tests of r²SCAN on 200 measured infrared and Raman lines of 41 crystals, half of the frequencies were within 1.6% and nine in ten within 7%, soft ones worst, but no intensity was compared with a measurement."}, "notes": ["By symmetry, the optical modes are 5Ag + 2B1g + 4B2g + 4B3g, seen in Raman spectra alone; 8B1u + 6B2u + 6B3u, seen in infrared spectra alone; and 4Au, seen in neither.", "The lines are at their harmonic, transverse frequencies. Stability away from Γ wasn't calculated. Intensities are areas, averaged over directions and for a mole of the formula as it's written. A relative one has the largest as 100, and is null where symmetry forbids the line. Brackets give the direction of the field that is absorbed. Only the main shares of the kinetic energy are given. A line with no motion named may still stretch bonds.", "The values leave out spin–orbit coupling.", "The remaining notes are on the crystal's structure and ground state.", "The gap of an oxide of Zn, Cd, In or tetravalent Sn in r²SCAN is often half the real one."], "caution": "The crystal's structure or ground state is in some doubt; see the notes after the results.", "values": {"infrared_active_lines": 20, "strongest_line_cm-1": 375, "its_intensity_km_per_mol": 1342, "total_intensity_km_per_mol": 4067, "highest_polar_longitudinal_frequency_cm-1": 667, "lines": [{"frequency_cm-1": 77, "symmetry": "B3u (∥ a)", "relative_intensity": 0, "raman_active": false, "kinetic_energy": "Zn 81%, Sn 16%"}, {"frequency_cm-1": 100, "symmetry": "Au", "relative_intensity": null, "raman_active": false, "kinetic_energy": "Sn 53%, Zn 41%"}, {"frequency_cm-1": 105, "symmetry": "B2u (∥ b)", "relative_intensity": 0, "raman_active": false, "kinetic_energy": "Sn 62%, Zn 29%"}, {"frequency_cm-1": 151, "symmetry": "B2u (∥ b)", "relative_intensity": 0, "raman_active": false, "kinetic_energy": "Zn 49%, Sn 44%"}, {"frequency_cm-1": 155, "symmetry": "B3u (∥ a)", "relative_intensity": 4, "raman_active": false, "kinetic_energy": "Zn 90%"}, {"frequency_cm-1": 155, "symmetry": "B1u (∥ c)", "relative_intensity": 2, "raman_active": false, "kinetic_energy": "Zn 71%, Sn 21%"}, {"frequency_cm-1": 162, "symmetry": "B3g", "relative_intensity": null, "raman_active": true, "kinetic_energy": "Zn 88%"}, {"frequency_cm-1": 163, "symmetry": "Ag", "relative_intensity": null, "raman_active": true, "kinetic_energy": "Zn 88%"}, {"frequency_cm-1": 163, "symmetry": "B1u (∥ c)", "relative_intensity": 0, "raman_active": false, "kinetic_energy": "Zn 78%, Sn 21%"}, {"frequency_cm-1": 168, "symmetry": "B2g", "relative_intensity": null, "raman_active": true, "kinetic_energy": "Zn 93%"}, {"frequency_cm-1": 179, "symmetry": "Au", "relative_intensity": null, "raman_active": false, "kinetic_energy": "Zn 57%, Sn 42%"}, {"frequency_cm-1": 251, "symmetry": "B3u (∥ a)", "relative_intensity": 13, "raman_active": false, "kinetic_energy": "Zn 72%, Sn 18%"}, {"frequency_cm-1": 254, "symmetry": "B1g", "relative_intensity": null, "raman_active": true, "kinetic_energy": "O 100%", "motion": "stretches Zn–O"}, {"frequency_cm-1": 273, "symmetry": "B1u (∥ c)", "relative_intensity": 15, "raman_active": false, "kinetic_energy": "Zn 72%, Sn 18%"}, {"frequency_cm-1": 275, "symmetry": "B2g", "relative_intensity": null, "raman_active": true, "kinetic_energy": "O 94%", "motion": "stretches Zn–O"}, {"frequency_cm-1": 277, "symmetry": "B2u (∥ b)", "relative_intensity": 1, "raman_active": false, "kinetic_energy": "Zn 69%, Sn 25%"}, {"frequency_cm-1": 308, "symmetry": "Ag", "relative_intensity": null, "raman_active": true, "kinetic_energy": "O 89%", "motion": "stretches Zn–O"}, {"frequency_cm-1": 317, "symmetry": "B1u (∥ c)", "relative_intensity": 11, "raman_active": false, "kinetic_energy": "Sn 52%, Zn 26%, O 22%"}, {"frequency_cm-1": 319, "symmetry": "B3u (∥ a)", "relative_intensity": 32, "raman_active": false, "kinetic_energy": "O 83%", "motion": "stretches Zn–O"}, {"frequency_cm-1": 353, "symmetry": "B3g", "relative_intensity": null, "raman_active": true, "kinetic_energy": "O 91%", "motion": "stretches Zn–O"}, {"frequency_cm-1": 354, "symmetry": "B3u (∥ a)", "relative_intensity": 5, "raman_active": false, "kinetic_energy": "O 88%", "motion": "stretches Zn–O"}, {"frequency_cm-1": 371, "symmetry": "B1u (∥ c)", "relative_intensity": 41, "raman_active": false, "kinetic_energy": "O 58%, Sn 35%"}, {"frequency_cm-1": 375, "symmetry": "B2u (∥ b)", "relative_intensity": 100, "raman_active": false, "kinetic_energy": "O 79%", "motion": "stretches Zn–O"}, {"frequency_cm-1": 386, "symmetry": "Au", "relative_intensity": null, "raman_active": false, "kinetic_energy": "O 94%", "motion": "stretches Zn–O"}, {"frequency_cm-1": 406, "symmetry": "B1g", "relative_intensity": null, "raman_active": true, "kinetic_energy": "O 100%", "motion": "stretches Sn–O"}, {"frequency_cm-1": 439, "symmetry": "B2g", "relative_intensity": null, "raman_active": true, "kinetic_energy": "O 99%"}, {"frequency_cm-1": 442, "symmetry": "B3g", "relative_intensity": null, "raman_active": true, "kinetic_energy": "O 97%", "motion": "stretches Sn–O and Zn–O"}, {"frequency_cm-1": 465, "symmetry": "B2u (∥ b)", "relative_intensity": 9, "raman_active": false, "kinetic_energy": "O 91%", "motion": "stretches Sn–O"}, {"frequency_cm-1": 478, "symmetry": "B1u (∥ c)", "relative_intensity": 0, "raman_active": false, "kinetic_energy": "O 93%", "motion": "stretches Zn–O"}, {"frequency_cm-1": 481, "symmetry": "Ag", "relative_intensity": null, "raman_active": true, "kinetic_energy": "O 99%", "motion": "stretches Sn–O and Zn–O"}, {"frequency_cm-1": 500, "symmetry": "B3u (∥ a)", "relative_intensity": 38, "raman_active": false, "kinetic_energy": "O 87%", "motion": "stretches Sn–O and Zn–O"}, {"frequency_cm-1": 504, "symmetry": "B2g", "relative_intensity": null, "raman_active": true, "kinetic_energy": "O 100%", "motion": "stretches Zn–O"}, {"frequency_cm-1": 517, "symmetry": "Au", "relative_intensity": null, "raman_active": false, "kinetic_energy": "O 97%", "motion": "stretches Sn–O"}, {"frequency_cm-1": 539, "symmetry": "Ag", "relative_intensity": null, "raman_active": true, "kinetic_energy": "O 100%", "motion": "stretches Zn–O"}, {"frequency_cm-1": 554, "symmetry": "B1u (∥ c)", "relative_intensity": 25, "raman_active": false, "kinetic_energy": "O 92%", "motion": "stretches Sn–O"}, {"frequency_cm-1": 566, "symmetry": "B2u (∥ b)", "relative_intensity": 2, "raman_active": false, "kinetic_energy": "O 88%", "motion": "stretches Sn–O"}, {"frequency_cm-1": 607, "symmetry": "B3g", "relative_intensity": null, "raman_active": true, "kinetic_energy": "O 100%", "motion": "stretches Sn–O"}, {"frequency_cm-1": 633, "symmetry": "B1u (∥ c)", "relative_intensity": 4, "raman_active": false, "kinetic_energy": "O 96%", "motion": "stretches Zn–O and Sn–O"}, {"frequency_cm-1": 648, "symmetry": "Ag", "relative_intensity": null, "raman_active": true, "kinetic_energy": "O 100%", "motion": "stretches Zn–O and Sn–O"}]}, "structure": {"cell": {"a": 5.996, "b": 6.236, "c": 8.672}, "sites": [["Zn", "4c", 0.25, 0.25, 0.25], ["Zn", "4e", 0, 0.25, 0.641], ["Sn", "4a", 0, 0, 0], ["O", "8h", 0, 0.0168, 0.2348], ["O", "8i", 0.2332, 0.25, 0.0008]], "relaxed_in": "r²SCAN", "starting_structure": "a calculated one from the Materials Project"}, "ground_state": {"method": "r²SCAN", "program": "dft", "energy_above_hull_meV_per_atom": 19, "magnetic_order": "none"}, "notes_on_the_results": {"notes": ["The Born charges, as means over directions and each element's atoms, are 2.28 for Zn, 3.78 for Sn and −2.09 for O.", "The remaining notes are on the crystal's structure and ground state.", "Learned potentials relaxed some other structures of this formula and put them higher, and DFT didn't calculate them, so one may still be lower."]}, "run_times": {"this_property": ["r²SCAN DFPT Γ-point phonons, permittivity and Born charges with their ground state (14 atoms, 5×5×5 k-mesh, 5×5×5 k-mesh for the density and further k-points of its own for the field's response): 59 s on 16 vCPUs (AMD EPYC)."]}}